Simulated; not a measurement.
{"formula": "SrRhPuO6", "space_group": "P-31c", "property": "magnetic ground state among collinear orders", "method": {"name": "r²SCAN", "program": "dft", "known_error": "On compounds of Ce, Yb and the actinides in our tests, it told rightly whether a magnet has a net moment or is an antiferromagnet in 29 of 41, and gave moments to 30 of 43 that have no magnetic order."}, "notes": ["The moments are spins alone, and a site's is that within a sphere whose radius is about 0.4 of its atom's shortest bond.", "The values with spin–orbit coupling rest on a further run, with no atom moved and the spins started along c. All the others leave it out. A small change in an actinide's spin doesn't show that the coupling matters little.", "A partly filled 5f shell has several states in r²SCAN, and a calculation can end in one that is up to 0.1 eV per atom above the lowest, with another gap and another ranking of the magnetic orders.", "The moments on plutonium are the spins alone, without the orbital moment, which opposes the spin and is usually as large or larger. The real moments on plutonium, and their order, may be quite different, or they may vanish.", "r²SCAN puts the filled 5f levels of plutonium too high and the empty ones too low, so the real gap may be much wider than r²SCAN's, as it was by 1.5 to 2 eV in our tests of three dioxides.", "With spin–orbit coupling a gap in r²SCAN is usually too narrow, so it needn't be nearer the real one than the gap without."], "caution": "Some of these results are doubtful; see the notes after them.", "values": {"magnetic_order": "antiferromagnetic", "kind_of_order_is_decided_in_this_method": false, "net_moment_μB_per_formula_unit": 0.0, "site_moments_μB": {"Rh": [0.08, -0.08], "Pu": [1.35, -1.35], "O": [0.08, -0.08]}, "with_spin_orbit": {"sizes_of_spin_moments_μB": {"Pu": 1.19}}, "without_it_on_the_same_k_points": {"sizes_of_spin_moments_μB": {"Pu": 1.35}}, "list_of_orders": [{"order": "the ground state's order (spins opposed in none of the Pu–Pu pairs at 5.22 Å and all at 6.35 Å)", "energy_meV_per_magnetic_atom": -0.2}, {"order": "spins opposed in none of the Pu–Pu pairs at 5.22 Å and half at 6.35 Å", "energy_meV_per_magnetic_atom": -0.1}, {"order": "parallel spins", "energy_meV_per_magnetic_atom": 0}, {"order": "spins opposed in 2/3 of the Pu–Pu pairs at 5.22 Å and 1/3 at 6.35 Å", "energy_meV_per_magnetic_atom": 1.4}]}, "structure": {"cell": {"a": 5.217, "c": 11.182}, "sites": [["Sr", "2b", 0, 0, 0], ["Rh", "2c", "1/3", "2/3", 0.25], ["Pu", "2d", "2/3", "1/3", 0.25], ["O", "12i", 0.0015, 0.359, 0.149]], "relaxed_in": "r²SCAN", "starting_structure": "a calculated one from the Alexandria database"}, "ground_state": {"method": "r²SCAN", "program": "dft", "energy_above_hull_meV_per_atom": 84}, "notes_on_the_results": {"notes": ["By their coarse meshes of k-points, the list's energies can be several meV off.", "The magnetic order is undecided, since the lowest states are too close to rank with confidence. One of them has a net moment of 1.0 μB per formula unit, and the values are for another. Spins are parallel out to 5.22 Å, and opposed in all of the Pu–Pu pairs at 6.35 Å and in all at 8.22 Å. The spins form alternating (001) layers, 5.6 Å apart.", "This is the lowest state found from seven collinear starts. The list's distances and energies, per Pu, are from rougher runs with fewer k-points, on the structure relaxed from parallel spins. With the full k-points, and relaxed only where that promised a gain, this state lies 0.2 meV per Pu below parallel spins. Relaxing this order promised next to no gain, so its structure is the one to which the parallel start relaxed. In the rougher runs, an opposed order at +1.4 meV per Pu has a gap in r²SCAN that is 0.09 eV wider than parallel spins'. The list leaves out further states, from +1.5 up."]}}